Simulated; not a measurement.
{"formula": "La2Au4Ga3Al", "space_group": "P-4m2", "property": "Mössbauer parameters", "of": {"nucleus": "197Au"}, "method": {"name": "r²SCAN", "program": "dft", "known_error": "Those of linear gold(I) were 11 to 38% too small, and those of square-planar gold(III) up to 1.9 mm/s off, most of all where the measured one is near zero."}, "notes": ["Spin–orbit coupling is left out, which can move the gradients at and beside Au. In our tests it moved some heavy elements' by next to nothing, and Bi's in Bi₂Se₃ by over half.", "The line was fitted to shifts from −1.47 to +2.45 mm/s, so one outside that range may be further off."], "structure": {"cell": {"a": 4.445, "c": 10.531}, "sites": [["La", "2g", 0, 0.5, 0.2476], ["Au", "1a", 0, 0, 0], ["Au", "1b", 0.5, 0.5, 0], ["Au", "2g", 0, 0.5, 0.6274], ["Ga", "1c", 0.5, 0.5, 0.5], ["Ga", "2g", 0, 0.5, 0.8681], ["Al", "1d", 0, 0, 0.5]], "relaxed_in": "r²SCAN", "starting_structure": "a calculated one from the Alexandria database"}, "values": {"sites": {"Au1": {"isomer_shift_mm_per_s": null, "quadrupole_splitting_mm_per_s": -0.78, "Vzz_1e21_V_per_m2": -7.34, "asymmetry": 0, "Vzz_axis": "along c"}, "Au2": {"isomer_shift_mm_per_s": null, "quadrupole_splitting_mm_per_s": -0.77, "Vzz_1e21_V_per_m2": -7.24, "asymmetry": 0, "Vzz_axis": "along c"}, "Au3": {"isomer_shift_mm_per_s": null, "quadrupole_splitting_mm_per_s": 0.51, "Vzz_1e21_V_per_m2": 4.7, "asymmetry": 0.32, "Vzz_axis": "along c (towards a neighbouring Ga)"}}}, "ground_state": {"method": "r²SCAN", "program": "dft", "energy_above_hull_meV_per_atom": 3, "magnetic_order": "none"}, "notes_on_the_results": {"notes": ["The parameters are for atoms at rest. Velocities are for the γ ray of 77.3 keV. The splitting has the sign of eQVzz, for the ground level's tabulated quadrupole moment Q of +547 mb (Stone, IAEA, INDC(NDS)-0833, 2021). A site's number counts its element's sites in the structure's order.", "At Au1 the isomer shift comes out as +3.30 mm/s.", "At Au2 the isomer shift comes out as +3.33 mm/s.", "At Au3 the isomer shift comes out as +4.78 mm/s.", "By Löwdin's projections in the DFT code, Au1's d orbitals hold 9.59 electrons, and dxy + dx²−y² − (dxz + dyz)/2 − dz² is +0.02, with z along the axis of Vzz; Au2's d orbitals hold 9.58 electrons, and dxy + dx²−y² − (dxz + dyz)/2 − dz² is +0.03, with z along the axis of Vzz; Au3's d orbitals hold 9.52 electrons, and dxy + dx²−y² − (dxz + dyz)/2 − dz² is −0.01, with z along the axis of Vzz. These counts move charge from anions to cations, so they compare only between sites with like neighbours, and to about 0.03 electron. A positive imbalance makes Vzz more positive, but uneven p orbitals, which aren't counted, often outweigh it.", "The isomer shift is against a source in Pt, from the density at the nucleus by a straight line that is fitted to the measured shifts of 12 sites. It misses those by nearly a fifth of their range, so the shift isn't given as a value."]}, "run_times": {"this_property": ["r²SCAN single point with electric field gradients (10 atoms, 1,960 k-points): 3.3 min on 4 vCPUs (Intel Xeon).", "r²SCAN single point with electric field gradients on a coarser k-mesh as a check (10 atoms, 968 k-points): 32 s on 4 vCPUs (AMD EPYC).", "r²SCAN single point (10 atoms, 432 k-points): 40 s on 4 vCPUs (AMD EPYC).", "Together these used 18 vCPU-minutes."]}}